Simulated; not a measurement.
{"material": "amorphous Hf₃₃Al₃₀Y₂₄Ta₁₃ oxide", "nominal_atomic_percent": {"Al": 10.73, "Hf": 11.81, "O": 64.22, "Ta": 4.65, "Y": 8.59}, "how_its_cells_were_made": "The learned potential PET-MAD-S 1.6 cooled 6 melts of about 100 atoms (starting temperature 4300 to 4500 K) at 94 to 99 K/ps, with its pressure corrected to DFT's, to 45% of their starting temperature, and then to 300 K in a few ps. VASP, in r²SCAN+rVV10 without spin, then relaxed each glass's atoms and volume at 0 K. Springs kept the hot anions from pairing. So fast a quench leaves more disorder than a real glass has, and the composition may really crystallise or unmix.", "cells": 6, "density": {"method": "The volume that VASP's r²SCAN+rVV10 gave after the learned potential's quench.", "known_error": "It was 4% from the measured density (root mean square) in 45 oxide glasses and dense films.", "g_per_cm3": 6.76}, "thermal_conductivity": {"method": "Calculated by the harmonic theory of Allen and Feldman, in r²SCAN+rVV10 without spin, by our plane-wave PAW DFT code. That relaxed each cell's atoms again at its volume, to 0.003 eV/Å, and found its force constants by perturbation theory, at 500 eV and Γ. They were interpolated to 4×4×4 wavevectors, with the long-ranged forces of the Born charges. A mode's diffusivity sums its couplings to the others by the heat flux, and we gave that sum's delta function a Gaussian's standard deviation of 1.2 meV, which is four spacings of the lower half of the modes. The modes have Bose–Einstein statistics, and the structure is frozen at every temperature. Anharmonicity, the long free paths of sound waves, any electrons' heat and a film's interfaces are left out.", "known_error": "It usually reads low, and it failed its check on films. For about 55 bulk oxide glasses at room temperature, it gave a median 0.8 of the measured value, and 0.65 to 1.1 for eight in ten. About a quarter of those were measured as diffusivities, which we multiplied by our own heat capacities. For 19 oxide and nitride films the median was 0.8 too, but that range was 0.5 to 1.6, and it predicted the changes between one laboratory's films no better than assuming none. In–Zn and In–Ga–Zn oxides read 0.45 to 0.75, and no oxide of Hf or Zr could be checked. Other temperatures are nearly unchecked, and the cold values can be much lower still, as Si₃N₄'s was at 100 K.", "numerical_tests": "In tests on three to fourteen oxide cells each, other k-points, a higher cutoff or HSE06 moved the value at 300 K by under 2%. Twice the atoms moved Al₂O₃'s by 2%, and SiO₂'s by −1 ± 8%. VASP's force constants, with our own sum, agreed within 3% in two cells.", "cautions": ["Some of these results are doubtful; see the notes after them."], "at_300_k_w_per_m_k": 0.843, "its_standard_error_over_the_cells": 0.02, "by_cell_at_300_k_w_per_m_k": {"1": 0.793, "2": 0.857, "3": 0.822, "4": 0.838, "5": 0.904, "6": 0.844}, "thermal_diffusivity_at_300_k_mm2_per_s": 0.344, "by_temperature_w_per_m_k": {"100 K": 0.39, "150 K": 0.555, "200 K": 0.682, "250 K": 0.775, "300 K": 0.843, "400 K": 0.929, "500 K": 0.978, "600 K": 1.01}, "notes_on_the_results": {"cautions": ["In cell 3, some interpolated modes away from Γ are imaginary, and are left out."]}}, "minimum_thermal_conductivity": {"method": "Cahill and Pohl's formula, for comparison, with the speeds of sound from Voigt's averages of VASP's r²SCAN+rVV10 elastic constants. For those a learned potential proposed how the ions follow a strain.", "known_error": "For about 75 oxides and nitrides, the value at 300 K was a median 1.0 times the measured one, and 0.7 to 1.6 for eight in ten. Such cells' Young's moduli average about a fifth under the measured ones, so the speeds are probably a tenth low.", "longitudinal_and_transverse_speeds_km_per_s": [5.23, 2.81], "at_300_k_w_per_m_k": 1.0, "at_high_temperature_w_per_m_k": 1.1}, "thermodynamics": {"method": "Our harmonic sums over the same r²SCAN+rVV10 modes of our DFT code, at constant volume.", "known_error": "They weren't checked against measurements. They leave out anharmonicity, expansion, the glass transition and the configurational entropy.", "heat_capacity_j_per_g_k": {"100 K": 0.142, "150 K": 0.219, "200 K": 0.28, "250 K": 0.328, "300 K": 0.363, "400 K": 0.409, "500 K": 0.436, "600 K": 0.452}, "vibrational_entropy_at_300_k_j_per_k_and_mole_of_atoms": 18.5, "zero_point_energy_mev_per_atom": 72.9}, "vibrations": {"method": "Our sums over the same harmonic r²SCAN+rVV10 modes and Allen–Feldman diffusivities of our DFT code, with the cells pooled. A participation ratio is 1 where all atoms share a mode's energy equally.", "known_error": "They weren't checked against measurements. In four cells of various glasses, VASP's wavenumbers agreed within about 5 cm⁻¹ (root mean square). So small a cell describes the lowest band poorly, and overstates a localised mode's participation ratio.", "columns": ["per cent of the modes", "their mean diffusivity in mm²/s", "per cent of the conductivity at 300 K", "their mean participation ratio at Γ", "per cent of the infrared intensity at Γ, by the Born charges of every cell"], "by_wavenumber_per_cm": {"0 to 50": [1.4, 0.942, 5.1, 0.16, 0.1], "50 to 100": [6.4, 0.515, 13.0, 0.21, 0.7], "100 to 150": [8.9, 0.386, 13.2, 0.24, 1.4], "150 to 200": [8.5, 0.352, 11.2, 0.32, 3.3], "200 to 250": [8.0, 0.309, 8.9, 0.38, 6.4], "250 to 300": [7.4, 0.299, 7.6, 0.41, 8.0], "300 to 350": [7.4, 0.318, 7.6, 0.4, 11.4], "350 to 400": [7.1, 0.315, 6.8, 0.38, 10.3], "400 to 450": [6.8, 0.307, 6.0, 0.36, 9.0], "450 to 500": [6.5, 0.307, 5.3, 0.34, 8.9], "500 to 550": [6.1, 0.3, 4.4, 0.32, 7.6], "550 to 600": [5.2, 0.284, 3.2, 0.3, 7.5], "600 to 650": [4.3, 0.279, 2.4, 0.27, 6.2], "650 to 700": [4.1, 0.258, 1.9, 0.25, 5.9], "700 to 750": [3.8, 0.267, 1.6, 0.24, 5.1], "750 to 800": [3.1, 0.246, 1.1, 0.19, 2.9], "800 to 850": [2.2, 0.166, 0.5, 0.15, 1.9], "850 to 900": [1.8, 0.122, 0.2, 0.08, 2.0], "900 to 950": [0.7, 0.087, 0.1, 0.06, 0.8], "950 to 1000": [0.3, 0.058, 0.0, 0.02, 0.6]}}, "dielectric_response": {"method": "Perturbation theory in r²SCAN+rVV10 by our DFT code, on a shifted 2×2×2 mesh, with the ions' part from the harmonic modes at Γ. One soft mode can dominate that part in a cell, so these are medians over every cell.", "known_error": "These weren't themselves checked against measurements. In 356 oxide cells both constants were a median 2% above those of a method in VASP, whose static constant erred by about 25% against measured oxides. That one was 1.6 to 1.8 times too high for five of nine films with much La or Zr, and only 0.4 to 0.6 of the four highest measured constants, those of Nb₂O₅, SrTa₂O₆, LaLuO₃ and a bismuth borate.", "electronic_dielectric_constant": 3.85, "static_dielectric_constant": 16.2, "mean_born_charges_e": {"Al": 2.92, "Hf": 4.8, "O": -2.29, "Ta": 5.52, "Y": 3.86}}, "run_times": ["r²SCAN+rVV10 relaxation, perturbation theory with a field and Allen–Feldman sums in our DFT code, 6 runs (98 to 101 atoms): 589 to 744 s each on 16 vCPUs (AMD EPYC)."]}